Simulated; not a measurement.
{"formula": "YNiSn", "space_group": "P-62m", "property": "orbital make-up of the electronic states", "method": {"name": "r²SCAN, with Löwdin's projections of the states", "program": "our DFT code", "known_error": "In our tests on 61 crystals, our DFT code and VASP agreed within 0.05 eV on a centre and 1 point on a share nine times in ten, but another choice of orbitals often changes a share by 10 to 60% of itself, and typically moves a centre by 0.1 eV, or by 0.3 for an early metal's d and 0.7 for a metal's p."}, "notes": ["Our DFT code projects the states on free atoms' orbitals, made orthogonal by Löwdin's method, and our own script averages over energy, so counts and shares are approximate.", "A shell's centre is the mean energy of the middle 80% of its filled states, over all its element's atoms, and its marks are the means around their 10% and 90% points. Its count includes its share of the bonds, so a formally empty shell has one too.", "Energies are from the Fermi level, and states are counted down to −12 eV, or −17 for Y 4d, Sn 5s and Sn 5p. A shell may have gaps between its marks, so its centre is a mean and needn't be a level. Weight in a distant band can pull a mark far out, and the centre too.", "Densities of states are of both spins, and are converged to about 5%, except beside narrow peaks and in dips. Those at the Fermi level are averaged over about 0.1 eV, so beside a steep edge they take in its tail.", "The rest of the states lies in shells that aren't named, such as most elements' outer s, or in no orbital, as between the atoms. Most metals' empty p shells aren't projected on, so their neighbours' counts and shares take in part of that weight.", "The d shell of Y is wide enough to take in part of the neighbours' states, so its weight in the filled states and at the Fermi level can be too high.", "These states are calculated without spin–orbit coupling, which would split Sn 5p."], "structure": {"cell": {"a": 7.243, "c": 3.93}, "sites": [["Y", "3f", 0.4078, 0, 0], ["Ni", "1a", 0, 0, 0], ["Ni", "2d", "1/3", "2/3", 0.5], ["Sn", "3g", 0.7442, 0, 0.5]], "relaxed_in": "r²SCAN", "starting_structure": "a calculated one from the Materials Cloud three-dimensional crystals database, as copied in the data set Massive Atomic Diversity"}, "values": {"filled_shells": {"Y 4d": {"electrons_per_atom": 2.2, "centre_eV": -2.3, "lower_mark_eV": -6.2, "upper_mark_eV": -0.4}, "Ni 3d": {"electrons_per_atom": 8.9, "centre_eV": -1.81, "lower_mark_eV": -2.7, "upper_mark_eV": -1.0}, "Sn 5s": {"electrons_per_atom": 1.3, "centre_eV": -7.89, "lower_mark_eV": -9.8, "upper_mark_eV": -4.3}, "Sn 5p": {"electrons_per_atom": 3.0, "centre_eV": -2.91, "lower_mark_eV": -5.6, "upper_mark_eV": -0.7}}, "states_at_the_fermi_level_per_eV_per_atom": 0.36, "mean_states_per_eV_per_atom_in_ranges_from_the_fermi_level": {"−1.5 to 0 eV": 0.84, "−0.3 to 0 eV": 0.41, "0 to 0.3 eV": 0.33, "0 to 1.5 eV": 0.49}, "shares_at_the_fermi_level_percent": {"Y 4d": 36, "Ni 3d": 29, "Sn 5p": 17, "Sn 5s": 2, "the rest": 17}, "states_at_the_fermi_level_per_eV_per_atom_of_its_element": {"Y 4d": 0.38, "Ni 3d": 0.31, "Sn 5s": 0.023, "Sn 5p": 0.18}}, "ground_state": {"method": "r²SCAN", "program": "our DFT code", "energy_above_hull_meV_per_atom": 25, "magnetic_order": "none"}, "notes_on_the_results": {"notes": ["Within 1.5 eV of the Fermi level the density of states, per eV and atom and averaged over about 0.1 eV, is highest (1.80) at the lower end of that range. Within 1.5 eV of the Fermi level it is lowest (0.31) at +0.40 eV.", "The remaining notes are on the crystal's structure and ground state.", "The crystal lies 25 meV per atom above another structure of this formula, a measured one (COD 1523634) in space group Pnma."]}, "run_times": {"this_property": ["Our DFT code, r²SCAN single point with density of states (9 atoms, 324 k-points, 2,057-point k-mesh for the density of states): 27 s on 16 vCPUs (AMD EPYC)."]}}